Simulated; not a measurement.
{"material": "amorphous SiO₂/largely crystalline HfO₂ with an oxide layer of 75% Gd and 25% Be", "family": "dipole layers between amorphous silica and largely crystalline hafnia", "design": {"dopant": "Be", "codopant": "Gd", "share": 75}, "added_cations_1e14_per_cm2": {"Be": 1.81, "Gd": 5.44}, "method": "Learned potentials made this structure. NEP89 quenched the two films, and PET-MAD relaxed them, and then, with every mass set to 25 u, melted the middle of the stack at 5000 K, held it at 3200 K for 4.5 ps, cooled it to 1400 K in 9 ps and then to 100 K, and relaxed it. r²SCAN in VASP at 420 eV (PAW, Γ point, dipole correction) then relaxed it for up to 12 steps, towards 0.12 eV/Å. Atoms tagged 0 stayed where the potentials put them, and those tagged 2 moved as one body. A threshold shift is the vacuum step of a blank, which is the same stack with a layer of HfO₂, less this stack's. The learned potential is poor for open 4f shells, so it melted Y in place of Gd, and only the DFT relaxation tells the two apart. There Gd is trivalent, with its 4f electrons held in the core, so their levels are left out of the gap. Our DFT code has no PAW file of Eu, Gd or Yb with 4f in the core, so VASP calculated these cells. The undoped ones are our DFT code's.", "check_against_measurements": "This method missed its check: for six elements, differences between mean shifts were 0.32 V off, where 0.25 was allowed and predicting no change gives 0.44. That supports a large change's direction, and not its size. The other quantities are unchecked. No measured shift was compared for Be. Measured with Gd alone, in other stacks: about −0.35 V from a cap of unknown dose, though +0.11 V without the gate's silicon overlayer (Caraveo-Frescas et al., Applied Physics Letters, 2012).", "limits": "There is no silicon channel, gate metal or fixed charge, and the layer was put at the interface by hand. The potentials have no explicit long-range electrostatics. PET-MAD's energies favour large dipoles more than r²SCAN's do, so it probably exaggerates differences between layers. The slab's free faces can set its gap. The melt's height is fixed by an assumed volume for each oxide, which the added thickness mostly repeats.", "note": "This is one small glass. Its step scatters from glass to glass by 0.6 to 1.2 V, depending on the layer, so only the mean of many is a prediction. A state's shares are of its weight inside VASP's PAW spheres, and another division would give other shares.", "zero_of_the_shifts": "The blank only adds HfO₂ to HfO₂, which should shift nothing, yet its vacuum step lies 0.26 ± 0.05 V from that of the stack with no layer, for an unknown cause. So the zero of these shifts is unsure by about that much, and those from the blank were mostly more negative than the measured ones.", "threshold_shift_of_all_cells_V": {"mean": -0.339, "standard_error": 0.062, "cells": 125, "mean_from_the_stack_with_no_layer": -0.072}, "r2SCAN": {"vacuum_step_hafnia_less_silica_eV": -0.677, "slab_gap_eV": 4.345, "highest_filled_state_shares": {"Si": 0.0, "O": 0.92, "Hf": 0.04, "Be": 0.0, "Gd": 0.04}, "lowest_empty_state_shares": {"Si": 0.0, "O": 0.14, "Hf": 0.86, "Be": 0.0, "Gd": 0.0}, "threshold_shift_V": 0.056, "largest_force_left_eV_per_angstrom": 0.439, "dopants": {"Be": {"effective_coordination_number": 3.23, "oxygen_bond_angstrom": 1.581, "share_of_its_oxygens_on_Si": 0.43, "share_of_its_oxygens_on_Hf": 0.43}, "Gd": {"effective_coordination_number": 5.08, "oxygen_bond_angstrom": 2.274, "share_of_its_oxygens_on_Si": 0.38, "share_of_its_oxygens_on_Hf": 0.62}}, "Si_O_Si_bridges": 42, "oxygens_on_one_Si": 12, "O_O_bonds": 0}, "structure_from_the_learned_potentials": {"cell_angstrom": [10.5, 10.5, 29.0], "elements": "Si O O Si Si O O O O Si O O O Si O Si O Si O O O O Si O Si Si Si Si O O Si O O O Si Si Si Si O O O O Si O O O Si O O O O O O O O Si O O O O O O O O O Si O Si O Si O Si O O O Hf O O Hf O Hf Hf Hf O O Hf Hf O Hf O O O Hf O Hf O O O O O Hf Hf O O Hf O Hf O O O O O O Hf Hf O O Hf O O O O O Hf O Hf O O O Hf O Hf O O O Hf Hf O O Hf O O O O Be Gd O Gd O Gd Gd O O O Be O O O O O O Gd Gd", "tags": "0111101011101010110111000111001100110100100001010011111111011110001000012122112121212112222112111121222122111121111221221211222222122112121121211111111111111111111", "positions_angstrom": [[6.169, 8.598, 8.553], [0.992, 10.438, 11.307], [9.975, 3.132, 9.801], [10.059, 9.924, 10.877], [7.47, 4.27, 11.731], [3.147, 6.063, 6.794], [3.586, 5.54, 10.761], [7.966, 6.501, 6.05], [5.343, 7.982, 9.793], [8.751, 7.967, 12.664], [8.762, 9.679, 16.244], [3.481, 0.656, 8.214], [7.293, 2.865, 11.016], [1.668, 5.991, 7.484], [6.098, 9.662, 11.615], [1.436, 3.488, 6.185], [2.563, 7.17, 14.167], [2.525, 10.375, 11.737], [7.749, 8.847, 8.744], [10.014, 4.322, 14.95], [5.085, 1.302, 10.224], [1.945, 7.392, 11.556], [9.06, 3.06, 6.53], [9.16, 4.525, 7.175], [2.323, 1.757, 8.401], [10.159, 4.095, 11.092], [4.656, 5.002, 11.878], [2.091, 6.138, 10.516], [2.502, 4.258, 5.172], [5.231, 5.897, 5.394], [8.801, 7.837, 9.537], [8.825, 4.999, 11.193], [0.892, 1.212, 8.923], [1.892, 6.64, 8.964], [4.907, 8.767, 11.133], [9.244, 3.38, 13.884], [6.396, 6.218, 6.538], [2.862, 7.923, 12.804], [6.425, 4.864, 7.475], [9.197, 1.808, 7.564], [7.791, 7.995, 14.006], [5.918, 7.503, 7.394], [6.14, 3.351, 6.898], [2.119, 2.193, 6.849], [5.834, 2.175, 7.968], [2.943, 2.722, 9.596], [3.899, 4.96, 5.821], [4.41, 7.779, 12.324], [10.445, 3.09, 5.59], [4.702, 3.563, 6.149], [4.355, 5.288, 13.397], [3.034, 1.384, 11.933], [0.982, 5.007, 10.904], [10.162, 3.232, 12.496], [6.222, 5.291, 11.549], [3.882, 2.247, 10.851], [4.557, 3.362, 11.749], [9.194, 0.646, 10.122], [7.493, 2.953, 6.016], [2.314, 4.876, 15.004], [7.762, 3.941, 13.37], [10.153, 8.716, 9.827], [3.524, 9.606, 10.725], [9.209, 6.753, 8.382], [0.376, 6.528, 6.563], [5.028, 0.92, 8.632], [9.103, 9.618, 12.183], [9.854, 1.72, 9.046], [5.696, 10.062, 8.132], [9.309, 6.097, 6.933], [1.32, 4.409, 7.545], [2.036, 4.812, 18.766], [7.33, 10.198, 22.01], [7.371, 8.832, 18.135], [2.076, 2.463, 23.776], [5.58, 3.834, 22.301], [9.471, 6.78, 16.34], [8.963, 6.382, 19.78], [3.832, 6.418, 23.404], [0.768, 5.834, 18.827], [2.08, 3.833, 22.303], [5.586, 10.085, 18.303], [9.079, 9.084, 22.303], [9.072, 1.028, 19.852], [5.583, 5.272, 23.827], [7.357, 2.354, 19.63], [0.204, 2.194, 19.614], [7.328, 7.672, 21.819], [0.332, 6.419, 23.404], [0.327, 7.671, 21.819], [9.08, 7.714, 23.777], [5.628, 8.851, 20.144], [2.06, 9.974, 18.247], [5.582, 0.023, 23.826], [3.614, 3.724, 16.097], [9.037, 8.885, 20.149], [7.418, 0.949, 17.92], [2.073, 1.097, 19.71], [2.077, 7.713, 23.779], [0.255, 8.787, 18.25], [2.079, 9.083, 22.305], [7.332, 6.419, 23.403], [3.825, 7.671, 21.82], [7.177, 6.41, 17.671], [0.33, 1.17, 23.401], [0.33, 10.197, 22.013], [9.119, 10.118, 18.365], [5.748, 9.989, 16.213], [2.085, 8.514, 20.099], [10.129, 3.209, 17.982], [0.326, 2.421, 21.817], [3.938, 8.725, 18.216], [9.18, 1.994, 14.739], [7.896, 7.876, 16.129], [7.3, 7.479, 19.65], [9.08, 0.022, 23.827], [3.823, 2.421, 21.818], [5.585, 4.898, 18.284], [0.332, 4.948, 22.014], [2.081, 0.022, 23.827], [2.002, 3.715, 20.015], [5.577, 2.464, 23.772], [3.355, 5.75, 18.939], [3.966, 7.516, 19.752], [2.083, 5.271, 23.828], [3.83, 1.17, 23.402], [9.077, 2.464, 23.773], [3.83, 4.947, 22.013], [5.578, 7.714, 23.775], [9.08, 3.835, 22.301], [9.045, 3.561, 20.217], [7.331, 1.17, 23.4], [3.829, 10.197, 22.013], [2.476, 2.051, 15.525], [5.656, 6.319, 19.794], [5.579, 9.085, 22.302], [3.92, 2.106, 19.6], [7.325, 2.423, 21.816], [5.584, 3.567, 20.181], [0.166, 7.534, 19.767], [9.081, 5.273, 23.827], [4.861, 5.244, 16.479], [7.331, 4.95, 22.011], [2.137, 9.772, 16.34], [5.84, 2.461, 14.029], [7.413, 0.828, 15.676], [6.635, 1.303, 13.601], [0.511, 6.277, 14.838], [5.627, 1.033, 19.772], [7.297, 0.841, 11.649], [0.509, 2.435, 16.198], [10.074, 7.19, 13.123], [0.306, 0.8, 17.88], [4.285, 3.279, 18.037], [3.266, 5.779, 14.282], [1.947, 4.014, 17.371], [2.624, 9.535, 13.135], [7.239, 3.735, 18.136], [8.275, 7.526, 11.078], [3.866, 0.709, 17.896], [5.1, 2.48, 15.279], [9.043, 5.057, 18.07], [3.729, 0.323, 15.547]]}, "structure_after_r2SCAN": {"cell_angstrom": [10.5, 10.5, 29.0], "elements": "Si O O Si Si O O O O Si O O O Si O Si O Si O O O O Si O Si Si Si Si O O Si O O O Si Si Si Si O O O O Si O O O Si O O O O O O O O Si O O O O O O O O O Si O Si O Si O Si O O O Hf O O Hf O Hf Hf Hf O O Hf Hf O Hf O O O Hf O Hf O O O O O Hf Hf O O Hf O Hf O O O O O O Hf Hf O O Hf O O O O O Hf O Hf O O O Hf O Hf O O O Hf Hf O O Hf O O O O Be Gd O Gd O Gd Gd O O O Be O O O O O O Gd Gd", "tags": "0111101011101010110111000111001100110100100001010011111111011110001000012122112121212112222112111121222122111121111221221211222222122112121121211111111111111111111", "positions_angstrom": [[6.169, 8.598, 8.553], [0.919, 10.411, 11.27], [10.006, 3.155, 9.715], [9.983, 9.912, 10.845], [7.269, 4.309, 11.34], [3.147, 6.063, 6.794], [3.397, 5.397, 10.694], [7.966, 6.501, 6.05], [5.306, 7.975, 9.765], [8.539, 7.973, 12.516], [7.942, 9.879, 15.819], [3.481, 0.656, 8.214], [7.213, 2.847, 10.72], [1.668, 5.991, 7.484], [6.157, 9.736, 11.399], [1.436, 3.488, 6.185], [2.597, 7.342, 14.324], [2.457, 10.333, 11.629], [7.749, 8.847, 8.744], [9.442, 4.323, 14.834], [5.028, 1.364, 10.214], [1.963, 7.364, 11.628], [9.06, 3.06, 6.53], [9.16, 4.525, 7.175], [2.323, 1.757, 8.401], [9.983, 4.209, 10.927], [4.514, 5.039, 11.806], [1.983, 6.162, 10.522], [2.502, 4.258, 5.172], [5.231, 5.897, 5.394], [8.773, 7.826, 9.501], [8.611, 5.041, 10.774], [0.892, 1.212, 8.923], [1.892, 6.64, 8.964], [4.919, 8.834, 11.077], [8.817, 3.519, 13.601], [6.396, 6.218, 6.538], [2.892, 7.9, 12.871], [6.425, 4.864, 7.475], [9.197, 1.808, 7.564], [7.362, 8.024, 13.633], [5.918, 7.503, 7.394], [6.14, 3.351, 6.898], [2.119, 2.193, 6.849], [5.834, 2.175, 7.968], [2.915, 2.768, 9.58], [3.899, 4.96, 5.821], [4.424, 7.924, 12.319], [10.445, 3.09, 5.59], [4.702, 3.563, 6.149], [4.299, 5.558, 13.259], [2.926, 1.356, 11.87], [0.761, 5.165, 10.83], [9.897, 3.417, 12.354], [5.958, 5.224, 11.126], [3.809, 2.245, 10.838], [4.354, 3.324, 11.953], [9.174, 0.654, 10.092], [7.493, 2.953, 6.016], [1.96, 4.923, 14.239], [7.468, 4.197, 12.991], [10.124, 8.683, 9.829], [3.501, 9.62, 10.642], [9.209, 6.753, 8.382], [0.376, 6.528, 6.563], [5.028, 0.92, 8.632], [9.026, 9.593, 12.132], [9.854, 1.72, 9.046], [5.696, 10.062, 8.132], [9.309, 6.097, 6.933], [1.32, 4.409, 7.545], [1.209, 4.784, 18.134], [6.463, 10.18, 21.395], [6.524, 8.791, 17.592], [1.209, 2.445, 23.161], [4.713, 3.816, 21.686], [8.815, 6.883, 15.926], [8.116, 6.317, 19.065], [2.965, 6.4, 22.788], [-0.058, 5.802, 18.196], [1.213, 3.815, 21.688], [4.74, 10.082, 17.821], [8.212, 9.066, 21.688], [8.157, 1.017, 19.406], [4.715, 5.254, 23.212], [6.49, 2.354, 19.082], [-0.697, 2.172, 19.083], [6.461, 7.654, 21.204], [-0.535, 6.401, 22.788], [-0.54, 7.653, 21.204], [8.212, 7.696, 23.162], [4.746, 8.801, 19.537], [1.196, 9.99, 17.846], [4.714, 0.005, 23.211], [2.708, 3.606, 15.498], [8.168, 8.802, 19.587], [6.508, 0.899, 17.56], [1.262, 1.081, 19.209], [1.21, 7.695, 23.164], [-0.586, 8.751, 17.72], [1.212, 9.065, 21.69], [6.464, 6.401, 22.788], [2.957, 7.653, 21.205], [6.349, 6.37, 16.988], [-0.537, 1.152, 22.786], [-0.537, 10.179, 21.398], [8.218, 10.097, 17.934], [4.954, 10.103, 15.768], [1.235, 8.477, 19.524], [9.325, 3.008, 17.348], [-0.541, 2.403, 21.202], [3.023, 8.718, 17.598], [8.507, 1.984, 14.114], [7.258, 7.938, 15.661], [6.466, 7.391, 19.045], [8.213, 0.004, 23.212], [2.956, 2.403, 21.202], [4.768, 4.878, 17.637], [-0.536, 4.93, 21.399], [1.213, 0.004, 23.212], [1.132, 3.698, 19.382], [4.71, 2.446, 23.157], [2.511, 5.736, 18.335], [3.106, 7.494, 19.134], [1.216, 5.253, 23.213], [2.963, 1.152, 22.786], [8.21, 2.446, 23.158], [2.963, 4.93, 21.398], [4.71, 7.696, 23.16], [8.213, 3.817, 21.686], [8.186, 3.548, 19.599], [6.464, 1.153, 22.785], [2.962, 10.179, 21.398], [1.656, 2.07, 14.795], [4.807, 6.296, 19.118], [4.712, 9.067, 21.687], [3.084, 2.113, 19.033], [6.458, 2.405, 21.201], [4.749, 3.583, 19.569], [-0.708, 7.456, 19.16], [8.214, 5.255, 23.212], [3.956, 5.282, 15.865], [6.464, 4.932, 21.396], [1.011, 10.235, 15.898], [4.793, 2.478, 13.413], [6.46, 1.14, 15.324], [5.842, 1.443, 13.205], [0.243, 6.216, 14.746], [4.742, 1.028, 19.288], [7.316, 0.96, 11.787], [-0.276, 1.774, 15.697], [9.801, 7.153, 13.065], [-0.572, 0.678, 17.647], [3.434, 3.287, 17.453], [3.332, 5.883, 14.465], [1.092, 4.086, 16.684], [2.544, 9.541, 13.054], [6.37, 3.653, 17.456], [8.146, 7.501, 10.97], [3.023, 0.694, 17.429], [4.296, 2.412, 14.84], [8.28, 4.944, 17.27], [2.918, 0.289, 15.069]]}, "run_times": ["melt and quench of 2 cells with the learned potential PET-MAD, 64 runs (163 atoms): 2,070 to 7,181 s each on 4 vCPUs (AMD EPYC, Intel Xeon).", "r²SCAN relaxation in VASP, 127 runs (163 atoms): 736 to 7,932 s each on 16 vCPUs (AMD EPYC, Intel Xeon).", "HSE06 single point in VASP, 4 runs (163 atoms): 1,262 to 3,246 s each on 16 vCPUs (AMD EPYC)."]}